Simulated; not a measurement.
{"formula": "TlCuPuSe3", "space_group": "Cmcm", "property": "band gap", "method": {"name": "HSE06, without phonons or spin–orbit coupling", "program": "dft", "known_error": "We have no test on such magnets, and in our tests on four magnetic dioxides of actinides HSE06 missed the measured gap by 0.3 eV on average."}, "notes": ["The least direct gap is taken within one spin.", "Spin–orbit coupling, which is left out, may narrow or close this gap.", "In our tests on 202 insulators with thallium, it took 0.15 eV off the gap in the median, and up to 1.0.", "HSE06's band edges were sought on its k-mesh, at points where the ground state's bands lie at or near their edges, and where its own levels pointed to a narrower gap. So a place that symmetry doesn't fix is usually taken from those bands, and is only rough.", "HSE06 with spin–orbit coupling isn't set up here for magnets.", "Coordinates of k are in the reciprocal axes of the conventional cell.", "The remaining notes are on the crystal's structure and ground state.", "A partly filled 5f shell has several states in r²SCAN, and a calculation can end in one that is up to 0.1 eV per atom above the lowest, with another gap and another ranking of the magnetic orders.", "r²SCAN puts the filled 5f levels of plutonium too high and the empty ones too low, so the real gap may be much wider than r²SCAN's.", "The ground state's two gaps alone don't show whether spin–orbit coupling has inverted the bands.", "r²SCAN+rVV10 can choose the wrong magnetic order, or give one to a crystal that really has none."], "caution": "The crystal's structure or ground state is in some doubt; see the notes after the results.", "values": {"band_gap_eV": 0.57, "gap_type": "between opposite spins", "valence_top_at": "Γ", "conduction_bottom_at": "near k = (0.33, 1, 0)", "least_direct_gap_eV": 1.14, "least_direct_gap_at": "near k = (0.24, 1, 0)", "band_gap_with_spin_orbit_eV": null}, "structure": {"cell": {"a": 4.097, "b": 14.112, "c": 10.64}, "sites": [["Tl", "4c", 0, 0.2515, 0.25], ["Cu", "4c", 0, 0.5364, 0.25], ["Pu", "4a", 0, 0, 0], ["Se", "4c", 0, 0.9353, 0.25], ["Se", "8f", 0, 0.3699, 0.5603]], "relaxed_in": "r²SCAN+rVV10", "starting_structure": "a calculated one from the Alexandria database"}, "ground_state": {"method": "r²SCAN+rVV10", "program": "dft", "energy_above_hull_meV_per_atom": 0, "band_gap_eV": 0.23, "band_gap_with_spin_orbit_eV": 0.15, "magnetic_order": "ferromagnetic", "kind_of_order_is_decided_in_this_method": false}, "notes_on_the_results": {"notes": ["The valence top is in the minority spin, and the conduction bottom in the other.", "The remaining notes are on the crystal's structure and ground state.", "The ground state's moments on plutonium are the spins alone, without the orbital moments that spin–orbit coupling brings. The real moments on plutonium, and their order, may be quite different, or they may vanish.", "The magnetic order is undecided, since the lowest states are too close to rank with confidence."]}, "run_times": {"this_property": ["HSE06 single point with band energies, 2 runs (12 atoms, 24 k-points, bands at 5 k-points, spin-polarised): 6.2 to 11 min each on 16 vCPUs (Intel Xeon).", "PBEsol+U single point, 2 runs (12 atoms, 10 k-points, spin-polarised): 15 s to 2.3 min each on 4 vCPUs (Intel Xeon).", "PBEsol+U search for the lowest filling of the orbitals (12 atoms, 10 k-points, spin-polarised, light settings): 4.4 min on 4 vCPUs (Intel Xeon).", "Together these used 5.2 vCPU-hours."]}}